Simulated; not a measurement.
{"formula": "LiPd4HgP", "space_group": "P4/mmm", "property": "electric field gradients and quadrupole couplings", "method": {"name": "r²SCAN", "program": "dft", "known_error": "These runs use's own PAW data, which differ from the ground state's."}, "notes": ["The gradients are for atoms at rest. Vzz is the tensor's principal value of largest size. A coupling is the size of eQVzz/h, for the isotope's tabulated quadrupole moment Q (Stone, IAEA, INDC(NDS)-0833, 2021).", "Spin–orbit coupling is left out, which can move the gradients at and beside Hg. In our tests it moved some heavy elements' by next to nothing, and Bi's in Bi₂Se₃ by over half.", "We haven't compared a gradient at Hg with measurement, so the known error doesn't cover it."], "caution": "Some of these results are doubtful; see the notes after them.", "values": {"sites": {"Li": {"Vzz_1e21_V_per_m2": -0.04, "asymmetry": 0.0, "isotope": "7Li", "quadrupole_coupling_size_MHz": 0.043, "highest_NQR_line_MHz": 0.021}, "Pd": {"Vzz_1e21_V_per_m2": null}, "Hg": {"Vzz_1e21_V_per_m2": -15.8, "asymmetry": 0.0, "Vzz_axis": "along c", "isotope": "201Hg", "quadrupole_coupling_size_MHz": 148, "highest_NQR_line_MHz": 73.8}, "P": {"Vzz_1e21_V_per_m2": null}}}, "structure": {"cell": {"a": 3.947, "c": 6.967}, "sites": [["Li", "1a", 0, 0, 0], ["Pd", "4i", 0, 0.5, 0.2998], ["Hg", "1c", 0.5, 0.5, 0], ["P", "1b", 0, 0, 0.5]], "relaxed_in": "r²SCAN", "starting_structure": "a calculated one, made by putting other elements into a structure from the Materials Project or the Crystallography Open Database and relaxing it with the learned potential PET-OMat"}, "ground_state": {"method": "r²SCAN", "program": "dft", "energy_above_hull_meV_per_atom": 19, "magnetic_order": "none"}, "notes_on_the_results": {"notes": ["In 10²¹ V/m², Vzz comes out as −1.86 (asymmetry 0.54) at Pd. That isn't given as a value, since it's what is left of large parts that cancel, on which our codes have disagreed.", "In 10²¹ V/m², Vzz comes out as −0.31 (asymmetry 0.00) at P. That isn't given as a value, since it changes much with the k-points.", "At Li, a coarser mesh of k-points may change the gradient by up to a quarter, or by 0.04 × 10²¹ V/m² where it is small."]}, "run_times": {"this_property": ["r²SCAN single point with electric field gradients (7 atoms, 3,600 k-points): 33 s on 4 vCPUs (Intel Xeon).", "r²SCAN single point with electric field gradients on a coarser k-mesh as a check (7 atoms, 1,690 k-points): 46 s on 4 vCPUs (Intel Xeon).", "Together these used 5.3 vCPU-minutes."]}}